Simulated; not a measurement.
{"formula": "Ba7Ta2Nb4O21", "space_group": "R-3m", "property": "magnetic moments under pressure", "method": {"name": "r²SCAN, from cells of slightly less and more volume with the shape and atoms relaxed, at 0 K", "program": "dft", "known_error": "In our tests of r²SCAN on three strongly magnetic metals, the net moment's fall with pressure was within 12% of the measured one in two of them, but three times too small in YFe₂, and in 29 crystals whose d ln m/d ln V was 1 or more, another meta-GGA found no magnetic order in half, and typically differed by a factor of two in the rest."}, "notes": ["The values leave out spin–orbit coupling.", "The remaining notes are on the crystal's structure and ground state.", "Without a U, r²SCAN can turn an insulating oxide or halide with moments into a metal.", "r²SCAN can give a metal moments that are too large, or that the real one lacks, and can choose the wrong order."], "caution": "The crystal's structure or ground state is in some doubt; see the notes after the results.", "structure": {"cell": {"a": 5.805, "c": 49.665}, "sites": [["Ba", "3a", 0, 0, 0], ["Ba", "6c", 0, 0, 0.1498], ["Ba", "6c", 0, 0, 0.2355], ["Ba", "6c", 0, 0, 0.3819], ["Ta", "6c", 0, 0, 0.0722], ["Nb", "6c", 0, 0, 0.31], ["Nb", "6c", 0, 0, 0.4562], ["O", "9e", 0.5, 0, 0], ["O", "18h", 0.1634, 0.8366, 0.4731], ["O", "18h", 0.1644, 0.8356, 0.0931], ["O", "18h", 0.1642, 0.8358, 0.953]], "relaxed_in": "r²SCAN", "starting_structure": "a guess, made by putting other elements into another crystal's structure, and relaxing or resizing it with learned potentials"}, "values": {"log_moment_slope_with_log_volume": null, "hydrostatic_bulk_modulus_GPa": 135}, "ground_state": {"method": "r²SCAN", "program": "dft", "energy_above_hull_meV_per_atom": 5, "magnetic_order": "ferromagnetic", "kind_of_order_is_decided_in_this_method": false}, "notes_on_the_results": {"notes": ["With 2% less and more volume (steps of 0.02 in ln V), and the shape and atoms relaxed, in the same magnetic order, the pressure changes by +2.80 and −2.60 GPa, which is a bulk modulus of 135 GPa. Each 1% of volume changes a by 0.29% and c by 0.42%.", "The moments are too weak for a slope, at 0.032 μB per atom. From the squeezed cell to the stretched one, the integral of the spin density's size is 0.000, 0.032 and 0.033 μB per atom.", "The remaining notes are on the crystal's structure and ground state.", "The magnetic order is undecided, since the lowest states are too close to rank with confidence.", "The ground state's Fermi level lies about 0.6 eV above a gap of about 2.6 eV, with 2 electrons between them for every 34 atoms."]}, "run_times": {"this_property": ["r²SCAN relaxation in a fixed cell, 6 runs (34 atoms, 196 k-points, spin-polarised): from 66 s (4 steps) to 2.0 min (6 steps) on 16 vCPUs (AMD EPYC), summing to 10 min."]}}